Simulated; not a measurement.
{"formula": "Y2IrGe2", "space_group": "C2/m", "property": "Bader charges", "method": {"name": "r²SCAN, with Bader's analysis of the density", "program": "our DFT code", "known_error": "In our tests on over 100 crystals, our DFT code's and VASP's mean charges of an element differed by 0.01 e in the median, and by about 0.3 e at most, in perchlorates, where our DFT code's match a calculation with all the electrons."}, "notes": ["Sites are numbered by element in the order of the structure's list, and are given only where an element's atoms differ by 0.05 e or more.", "A Bader charge is not an oxidation state: in a salt it's usually smaller, and in an alloy it also counts how the atoms share the space.", "Our own script averages the atoms' charges, and gives any maximum of the density on a bond between two like atoms of a non-metal or metalloid to those atoms.", "Electrons between the atoms, as in an electride, count as an atom's unless the density has a maximum there.", "The values leave out spin–orbit coupling."], "values": {"mean_charges_e": {"Y": 1.68, "Ir": -1.66, "Ge": -0.85}, "charges_of_unlike_sites_e": {"Ge1": -0.38, "Ge2": -1.31}, "mean_basin_volumes_Å3": {"Y": 15.8, "Ir": 25.7, "Ge": 23.1}}, "structure": {"cell": {"a": 10.506, "b": 4.291, "c": 10.315, "beta": 116.96}, "sites": [["Y", "4i", 0.0103, 0, 0.3315], ["Y", "4i", 0.1904, 0, 0.118], ["Ir", "4i", 0.2707, 0, 0.665], ["Ge", "4i", 0.3505, 0, 0.4462], ["Ge", "4i", 0.482, 0, 0.1156]], "relaxed_in": "r²SCAN", "starting_structure": "a calculated one, made by putting other elements into a structure from the Materials Project or the Crystallography Open Database and relaxing it with the learned potential PET-OMat"}, "ground_state": {"method": "r²SCAN", "program": "our DFT code", "energy_above_hull_meV_per_atom": 0, "magnetic_order": "none"}, "run_times": {"this_property": ["Our DFT code, r²SCAN single point with Bader charges (10 atoms, 480 k-points): 18 s on 16 vCPUs (AMD EPYC)."]}}